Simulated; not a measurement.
{"formula": "LaRhIr", "space_group": "Imma", "property": "phonon-limited electrical resistivity", "method": {"name": "Harmonic phonons and their coupling to the electrons by linear response in PBEsol, with spin–orbit coupling, and then the Boltzmann equation, whose result our own script scales to the converged plasma energy", "program": "dft", "known_error": "In our tests on 16 heavy metals it gave 0.6 to 1.3 times the measured resistivities, and typically 0.85 times."}, "notes": ["Rh and Ir are ordered here on sites with like surroundings, over which a real sample may mix them at random. The resistivity is the ordered model's. Scattering by disorder is left out, and can far outweigh the phonons', so the disordered alloy's may be many times higher.", "The mesh of phonons stands for a supercell 13 Å wide. The electrons' smearing of 0.4 eV, with which the phonons were calculated, can hide a weak charge-density wave. For the sums over the Fermi surface, the phonons and their coupling were interpolated onto a much denser mesh.", "The resistivity that is given without an axis is the inverse of the conductivity's mean over directions, the mean free path is a mean too, and the plasma energy a root mean square.", "In our tests on 19 superconductors, which were without spin–orbit coupling, λ in PBEsol missed the value inferred from experiment by a factor of 1.4 on average.", "It's in PBEsol since we don't run r²SCAN's linear response with spin–orbit coupling."], "caution": "Some of these results are doubtful; see the notes after them.", "structure": {"cell": {"a": 5.406, "b": 5.431, "c": 7.706}, "sites": [["La", "4e", 0, 0.25, 0.6241], ["Rh", "4a", 0, 0, 0], ["Ir", "4c", 0.25, 0.25, 0.25]], "relaxed_in": "r²SCAN", "starting_structure": "a calculated one from the Open Quantum Materials Database"}, "values": {"resistivity_300K_microohm_cm": 66, "resistivity_by_axis_300K_microohm_cm": {"a": 61, "b": 68, "c": 71}, "resistivity_rise_300K_percent_per_K": 0.35, "resistivity_77K_microohm_cm": 13, "resistivity_of_8nm_wire_along_best_of_three_axes_300K_microohm_cm": 87, "current_weighted_mean_free_path_300K_nm": 4.3, "drude_lifetime_300K_fs": 12, "electronic_thermal_conductivity_by_wiedemann_franz_300K_W_per_m_K": 11, "plasma_energy_eV": 2.5, "plasma_energy_by_axis_eV": {"a": 2.6, "b": 2.5, "c": 2.4}, "root_mean_square_fermi_speed_1e6_m_per_s": 0.29, "states_of_both_spins_at_fermi_level_per_eV_per_atom": 0.52, "electron_phonon_coupling_lambda": 0.35, "transport_electron_phonon_coupling": 0.37, "phonon_energy_below_which_half_of_the_transport_coupling_lies_meV": 12, "phonon_energy_below_which_half_of_the_resistivity_at_77K_lies_meV": 12}, "ground_state": {"method": "r²SCAN", "program": "dft", "energy_above_hull_meV_per_atom": 0, "magnetic_order": "none"}, "notes_on_the_results": {"notes": ["A separate calculation in r²SCAN, without spin–orbit coupling, gave 38 μΩ cm at 300 K, so either value may be well off.", "The values aren't for the structure given, but for the one to which it relaxes again in PBEsol without spin–orbit coupling, where its volume is 2.7% smaller.", "In μΩ cm, the resistivity is 1207 times the transport coupling, λ_tr, over the square of the plasma energy in eV, times 0.98 for how fully 300 K excites the phonons, and times 0.95 for the rest: the current favours the states that scatter least, and the bands change within kT of the Fermi level. The rise with temperature and the value at 77 K are by Ziman's formula, which at 77 K lay 10 to 80% above the full Boltzmann equation in our tests.", "The wire is a square one along a, the best of three directions at right angles, whose walls scatter every electron diffusely. Wires in other directions may differ: in our two tests on cubic metals, they gave up to 7% more in NiAl, and about twice as much in ReO₃.", "The mean free path isn't scaled to the converged plasma energy, and its convergence with the mesh for the Fermi surface wasn't checked. With an eighth of the points on the mesh for the Fermi surface, the resistivity comes out within 1%, and the wire's differs by under 1%. The full mesh's density of states is within 3% of the converged one. The phonons' own mesh wasn't refined. At q = (0, 0.5, 0.5) and q = (0.5, 0, 0.5) in the reciprocal axes of the cell that is given, where a distortion would double the primitive cell, the phonons are merely interpolated, so an instability there could be missed."]}, "run_times": {"this_property": ["PBEsol single point, 2 runs (6 atoms): 4 s (72 k-points) and 11 s (9×9×9 k-mesh) on 4 vCPUs (Intel Xeon).", "PBEsol relaxation (6 atoms, 7×7×7 k-mesh, 5 steps): 13 s on 4 vCPUs (Intel Xeon).", "PBEsol+SOC DFPT electron–phonon coupling with its ground state, Boltzmann resistivity and Eliashberg equations (6 atoms, 432 k-points, 16-point q-mesh, 8,192-point fine k- and q-mesh): 7.1 h on 60 vCPUs (Intel Xeon).", "Together these used 428 vCPU-hours."]}}